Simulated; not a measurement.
{"formula": "C20H31N8O11V3Zn2", "space_group": "P1", "property": "band gap under pressure", "method": {"name": "r²SCAN+rVV10, from cells of slightly less and more volume with the shape and atoms relaxed, at 0 K", "program": "dft", "known_error": "In our tests of r²SCAN on nine mostly stiff crystals without moments, the gap's dE/d ln V was on average 1.0 eV from the measured one and its dE/dP 7 meV per GPa, though a soft crystal's error per GPa can be many times that."}, "notes": ["The remaining notes are on the crystal's structure and ground state.", "The gap in r²SCAN+rVV10 is typically 20 to 30% too narrow, by our tests."], "caution": "The crystal's structure or ground state is in some doubt; see the notes after the results.", "structure": {"cell": {"a": 8.271, "b": 9.644, "c": 9.69, "alpha": 67.17, "beta": 83.82, "gamma": 83.66}, "sites": [["Zn", "1a", 0.0072, 0.0034, -0.0042], ["Zn", "1a", 0.2169, 0.2084, 0.6722], ["V", "1a", 0.1379, 0.9358, 0.5697], ["V", "1a", 0.4255, 0.1043, 0.3488], ["V", "1a", 0.847, 0.1006, 0.3066], ["C", "1a", 0.0145, 0.4091, 0.4161], ["C", "1a", 0.0389, 0.5091, 0.5777], ["C", "1a", 0.1986, 0.6959, 0.0519], ["C", "1a", 0.2305, 0.8005, 0.2083], ["C", "1a", 0.2863, 0.5927, 0.1642], ["C", "1a", 0.3928, 0.5967, 0.3985], ["C", "1a", 0.455, 0.3088, 0.8088], ["C", "1a", 0.5444, 0.9228, 0.9279], ["C", "1a", 0.5514, 0.6402, 0.8043], ["C", "1a", 0.5871, 0.2397, 0.6374], ["C", "1a", 0.5693, 0.636, 0.3711], ["C", "1a", 0.5773, 0.8078, 0.7316], ["C", "1a", 0.6507, 0.9695, 0.9965], ["C", "1a", 0.6824, 0.373, 0.9178], ["C", "1a", 0.6656, 0.5755, 0.261], ["C", "1a", 0.6996, 0.2797, 0.7058], ["C", "1a", 0.7081, 0.5409, 0.8509], ["C", "1a", 0.7952, 0.8794, 0.8455], ["C", "1a", 0.8428, 0.6124, 0.2327], ["C", "1a", 0.9482, 0.6116, 0.4681], ["O", "1a", 0.0874, 0.1892, 0.8651], ["O", "1a", 0.1372, 0.3624, 0.0274], ["O", "1a", 0.0935, 0.7636, 0.6612], ["O", "1a", 0.1748, 0.0057, 0.6972], ["O", "1a", 0.3159, 0.9366, 0.4468], ["O", "1a", 0.3532, 0.2261, 0.4239], ["O", "1a", 0.3887, 0.1729, 0.1709], ["O", "1a", 0.641, 0.0595, 0.3718], ["O", "1a", 0.8574, 0.2817, 0.2157], ["O", "1a", 0.9173, 0.0127, 0.1919], ["O", "1a", 0.9699, 0.0422, 0.4632], ["N", "1a", 0.0801, 0.3838, 0.5432], ["N", "1a", 0.164, 0.8251, 0.0814], ["N", "1a", 0.3053, 0.6612, 0.2617], ["N", "1a", 0.4342, 0.2584, 0.7029], ["N", "1a", 0.6136, 0.3229, 0.8139], ["N", "1a", 0.638, 0.8665, 0.8327], ["N", "1a", 0.8073, 0.9423, 0.9435], ["N", "1a", 0.9329, 0.5459, 0.3674], ["H", "1a", 0.0229, 0.3334, 0.3576], ["H", "1a", 0.0354, 0.3426, 0.0907], ["H", "1a", 0.0788, 0.5188, 0.6755], ["H", "1a", 0.1066, 0.2533, 0.918], ["H", "1a", 0.1581, 0.6854, 0.9544], ["H", "1a", 0.2207, 0.2938, 0.0907], ["H", "1a", 0.2263, 0.8787, 0.2639], ["H", "1a", 0.3316, 0.4773, 0.1868], ["H", "1a", 0.3272, 0.6389, 0.4799], ["H", "1a", 0.3601, 0.3335, 0.8831], ["H", "1a", 0.3858, 0.4749, 0.4402], ["H", "1a", 0.4131, 0.928, 0.9345], ["H", "1a", 0.4622, 0.6196, 0.9008], ["H", "1a", 0.463, 0.8731, 0.6941], ["H", "1a", 0.4953, 0.6124, 0.7218], ["H", "1a", 0.5746, 0.7586, 0.3317], ["H", "1a", 0.6045, 0.1982, 0.5481], ["H", "1a", 0.599, 0.3442, 0.0185], ["H", "1a", 0.612, 0.6255, 0.1522], ["H", "1a", 0.625, 1.0224, 0.077], ["H", "1a", 0.6227, 0.5863, 0.4801], ["H", "1a", 0.6595, 0.4532, 0.3001], ["H", "1a", 0.6647, 0.8318, 0.6339], ["H", "1a", 0.7623, 0.5655, 0.9363], ["H", "1a", 0.7981, 0.3069, 0.9482], ["H", "1a", 0.7979, 0.5648, 0.7547], ["H", "1a", 0.8308, 0.2771, 0.6922], ["H", "1a", 0.8516, 0.7339, 0.1917], ["H", "1a", 0.8951, 0.8407, 0.7847], ["H", "1a", 0.9054, 0.5712, 0.1497], ["H", "1a", 0.8978, 0.7247, 0.4499]], "relaxed_in": "r²SCAN+rVV10", "starting_structure": "a measured one from the Crystallography Open Database"}, "values": {"gap_slope_with_pressure_meV_per_GPa": -199, "gap_slope_with_log_volume_eV": 3.65, "least_direct_gap_slope_with_log_volume_eV": 3.61, "hydrostatic_bulk_modulus_GPa": 18.3}, "ground_state": {"method": "r²SCAN+rVV10", "program": "dft", "energy_above_hull_meV_per_atom": 135, "band_gap_eV": 2.59, "magnetic_order": "none"}, "notes_on_the_results": {"notes": ["With 2% less and more volume (steps of 0.02 in ln V), and the shape and atoms relaxed, the pressure changes by +0.41 and −0.32 GPa, which is a bulk modulus of 18.3 GPa. Each 1% of volume changes a by 0.10%, b by 0.29% and c by 0.51%, and the angles too.", "The r²SCAN+rVV10 gap changes by −74 meV when squeezed and by +72 meV when stretched, so dE/d ln V is 3.65 eV and dE/dP is −199.2 meV per GPa.", "The least direct gap changes by −73 meV when squeezed and by +71 meV when stretched, so its dE/d ln V is 3.61 eV and its dE/dP is −197.2 meV per GPa.", "The remaining notes are on the crystal's structure and ground state.", "Its volume ends 6% smaller than in the measured structure from which it began."]}, "run_times": {"this_property": ["r²SCAN+rVV10 relaxation in a fixed cell, 9 runs (75 atoms, 64 k-points): from 43 s (1 step) to 4.6 min (8 steps) on 16 vCPUs, summing to 28 min.", "r²SCAN+rVV10 single point with band energies, 3 runs (75 atoms, bands at 64 k-points): from 37 s (18 k-points) to 46 s (3×3×3 k-mesh) on 16 vCPUs (AMD EPYC), summing to 2.0 min.", "Together these used 8.1 vCPU-hours."]}}